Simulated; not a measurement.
{"series": "Ions by the loss of O from Si(O)MeX, in the gas", "what_changes": "the ligand X", "about": "These values are gathered from the members' own records, and the series may have further members that aren't given here. A pair of members is compared in the methods that have both. The methods disagree on it if two put it in opposite orders, each by more than any stated margin, and it's otherwise too close to tell if one is within that margin. Signs are counted likewise. A percentage is null where the mean size is within the margin. Agreement between methods doesn't show that they're right.", "quantities": [{"quantity": "the threshold at 0 K of dissociative attachment, with the electron on what is lost, in eV", "methods_and_checks": ["A threshold is the least energy that an electron has to bring for the parts at rest, with no barrier or resonance calculated, and a negative one means that the step gives out energy. Single points in PySCF, in a triple-zeta basis with diffuse functions (quadruple zeta for CCSD(T)), on ωB97X-D3(BJ) structures, with a shared spin–orbit shift and, unless the value is vertical, zero-point energy. A member may never have been made. Each ion has the lowest form that any start reached. Other isomers weren't searched for, and may lie lower. Thresholds of attachment aren't checked against measurements."], "members": [{"member": "e⁻ + Si(O)HMe → SiHMe + O⁻ (X = H)", "ωB97M-V": 4.93, "PBE0-D3(BJ)": 4.99, "r²SCAN-D4": 5.14, "B2GP-PLYP-D3(BJ)": 5.12, "CCSD(T)": 5.04}, {"member": "e⁻ + Si(O)MeF → SiMeF + O⁻ (X = F)", "ωB97M-V": 4.66, "PBE0-D3(BJ)": 4.74, "r²SCAN-D4": 4.9, "B2GP-PLYP-D3(BJ)": 4.86, "CCSD(T)": 4.8}, {"member": "e⁻ + Si(O)MeCl → SiMeCl + O⁻ (X = Cl)", "ωB97M-V": 4.58, "PBE0-D3(BJ)": 4.65, "r²SCAN-D4": 4.81, "B2GP-PLYP-D3(BJ)": 4.77, "CCSD(T)": 4.72}], "agreement": {"margin": 0.05, "all methods": {"on_each_member's_sign": {"agree": 3, "disagree": 0}, "on_each_pair's_order": {"agree": 3, "disagree": 0}}, "PBE0-D3(BJ) against ωB97M-V": {"on_each_member's_sign": {"agree": 3, "disagree": 0}, "on_each_pair's_order": {"agree": 3, "disagree": 0}, "mean_difference": 0.07, "mean_absolute_difference_as_percent_of_the_mean_size": 1.5, "mean_absolute_difference_in_changes_between_members_as_percent_of_their_mean_size": 5.7}, "r²SCAN-D4 against ωB97M-V": {"on_each_member's_sign": {"agree": 3, "disagree": 0}, "on_each_pair's_order": {"agree": 3, "disagree": 0}, "mean_difference": 0.227, "mean_absolute_difference_as_percent_of_the_mean_size": 4.8, "mean_absolute_difference_in_changes_between_members_as_percent_of_their_mean_size": 8.6}, "B2GP-PLYP-D3(BJ) against ωB97M-V": {"on_each_member's_sign": {"agree": 3, "disagree": 0}, "on_each_pair's_order": {"agree": 3, "disagree": 0}, "mean_difference": 0.193, "mean_absolute_difference_as_percent_of_the_mean_size": 4.1, "mean_absolute_difference_in_changes_between_members_as_percent_of_their_mean_size": 2.9}, "CCSD(T) against ωB97M-V": {"on_each_member's_sign": {"agree": 3, "disagree": 0}, "on_each_pair's_order": {"agree": 3, "disagree": 0}, "mean_difference": 0.13, "mean_absolute_difference_as_percent_of_the_mean_size": 2.8, "mean_absolute_difference_in_changes_between_members_as_percent_of_their_mean_size": 8.6}}}, {"quantity": "the threshold at 0 K of dissociative ionisation, in eV", "methods_and_checks": ["A threshold is the least energy that an electron has to bring for the parts at rest, with no barrier or resonance calculated, and a negative one means that the step gives out energy. Single points in PySCF, in a triple-zeta basis with diffuse functions (quadruple zeta for CCSD(T)), on ωB97X-D3(BJ) structures, with a shared spin–orbit shift and, unless the value is vertical, zero-point energy. A member may never have been made. Each ion has the lowest form that any start reached. Other isomers weren't searched for, and may lie lower. The check that follows covers only the members that are marked as within it. On 16 measured thresholds of dissociative ionisation (of halomethanes, three hydrides and three carbonyls), ωB97M-V is off by a mean of 0.25 eV (2.1%), which passes the limit of 3% that was set beforehand, as do its trends."], "members": [{"member": "e⁻ + Si(O)HMe → SiHMe⁺ + O + 2 e⁻ (X = H)", "ωB97M-V": 14.7, "PBE0-D3(BJ)": 14.51, "r²SCAN-D4": 14.71, "B2GP-PLYP-D3(BJ)": 14.68, "CCSD(T)": 14.82}, {"member": "e⁻ + Si(O)MeF → SiMeF⁺ + O + 2 e⁻ (X = F)", "ωB97M-V": 14.92, "PBE0-D3(BJ)": 14.74, "r²SCAN-D4": 14.92, "B2GP-PLYP-D3(BJ)": 14.92, "CCSD(T)": 15.06}, {"member": "e⁻ + Si(O)MeCl → SiMeCl⁺ + O + 2 e⁻ (X = Cl)", "ωB97M-V": 14.62, "PBE0-D3(BJ)": 14.42, "r²SCAN-D4": 14.6, "B2GP-PLYP-D3(BJ)": 14.61, "CCSD(T)": 14.74}], "agreement": {"margin": 0.05, "all methods": {"on_each_member's_sign": {"agree": 3, "disagree": 0}, "on_each_pair's_order": {"agree": 3, "disagree": 0}}, "PBE0-D3(BJ) against ωB97M-V": {"on_each_member's_sign": {"agree": 3, "disagree": 0}, "on_each_pair's_order": {"agree": 3, "disagree": 0}, "mean_difference": -0.19, "mean_absolute_difference_as_percent_of_the_mean_size": 1.3, "mean_absolute_difference_in_changes_between_members_as_percent_of_their_mean_size": 6.7}, "r²SCAN-D4 against ωB97M-V": {"on_each_member's_sign": {"agree": 3, "disagree": 0}, "on_each_pair's_order": {"agree": 3, "disagree": 0}, "mean_difference": -0.00333, "mean_absolute_difference_as_percent_of_the_mean_size": 0.1, "mean_absolute_difference_in_changes_between_members_as_percent_of_their_mean_size": 10.0}, "B2GP-PLYP-D3(BJ) against ωB97M-V": {"on_each_member's_sign": {"agree": 3, "disagree": 0}, "on_each_pair's_order": {"agree": 3, "disagree": 0}, "mean_difference": -0.01, "mean_absolute_difference_as_percent_of_the_mean_size": 0.1, "mean_absolute_difference_in_changes_between_members_as_percent_of_their_mean_size": 6.7}, "CCSD(T) against ωB97M-V": {"on_each_member's_sign": {"agree": 3, "disagree": 0}, "on_each_pair's_order": {"agree": 3, "disagree": 0}, "mean_difference": 0.127, "mean_absolute_difference_as_percent_of_the_mean_size": 0.9, "mean_absolute_difference_in_changes_between_members_as_percent_of_their_mean_size": 6.7}}}, {"quantity": "the threshold at 0 K of dissociative attachment, with the electron on what remains, in eV", "methods_and_checks": ["A threshold is the least energy that an electron has to bring for the parts at rest, with no barrier or resonance calculated, and a negative one means that the step gives out energy. Single points in PySCF, in a triple-zeta basis with diffuse functions (quadruple zeta for CCSD(T)), on ωB97X-D3(BJ) structures, with a shared spin–orbit shift and, unless the value is vertical, zero-point energy. A member may never have been made. Each ion has the lowest form that any start reached. Other isomers weren't searched for, and may lie lower. Thresholds of attachment aren't checked against measurements."], "members": [{"member": "e⁻ + Si(O)HMe → SiHMe⁻ + O (X = H)", "ωB97M-V": 5.8, "PBE0-D3(BJ)": 5.51, "r²SCAN-D4": 5.67, "B2GP-PLYP-D3(BJ)": 5.83, "CCSD(T)": 5.73}, {"member": "e⁻ + Si(O)MeF → SiMeF⁻ + O (X = F)", "ωB97M-V": 5.86, "PBE0-D3(BJ)": 5.6, "r²SCAN-D4": 5.81, "B2GP-PLYP-D3(BJ)": 5.88, "CCSD(T)": 5.84}, {"member": "e⁻ + Si(O)MeCl → SiMeCl⁻ + O (X = Cl)", "ωB97M-V": 5.33, "PBE0-D3(BJ)": 5.08, "r²SCAN-D4": 5.28, "B2GP-PLYP-D3(BJ)": 5.34, "CCSD(T)": 5.28}], "agreement": {"margin": 0.05, "all methods": {"on_each_member's_sign": {"agree": 3, "disagree": 0}, "on_each_pair's_order": {"agree": 2, "disagree": 0, "too_close_to_tell": 1}}, "PBE0-D3(BJ) against ωB97M-V": {"on_each_member's_sign": {"agree": 3, "disagree": 0}, "on_each_pair's_order": {"agree": 3, "disagree": 0}, "mean_difference": -0.267, "mean_absolute_difference_as_percent_of_the_mean_size": 4.7, "mean_absolute_difference_in_changes_between_members_as_percent_of_their_mean_size": 7.5}, "r²SCAN-D4 against ωB97M-V": {"on_each_member's_sign": {"agree": 3, "disagree": 0}, "on_each_pair's_order": {"agree": 3, "disagree": 0}, "mean_difference": -0.0767, "mean_absolute_difference_as_percent_of_the_mean_size": 1.4, "mean_absolute_difference_in_changes_between_members_as_percent_of_their_mean_size": 15.1}, "B2GP-PLYP-D3(BJ) against ωB97M-V": {"on_each_member's_sign": {"agree": 3, "disagree": 0}, "on_each_pair's_order": {"agree": 2, "disagree": 0, "too_close_to_tell": 1}, "mean_difference": 0.02, "mean_absolute_difference_as_percent_of_the_mean_size": 0.4, "mean_absolute_difference_in_changes_between_members_as_percent_of_their_mean_size": 3.8}, "CCSD(T) against ωB97M-V": {"on_each_member's_sign": {"agree": 3, "disagree": 0}, "on_each_pair's_order": {"agree": 3, "disagree": 0}, "mean_difference": -0.0467, "mean_absolute_difference_as_percent_of_the_mean_size": 0.8, "mean_absolute_difference_in_changes_between_members_as_percent_of_their_mean_size": 9.4}}}]}